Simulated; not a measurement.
{"film": "amorphous In–Zn oxide (In:Zn = 1:2)", "defect": "an oxygen vacancy", "method": "Plane-wave PAW DFT in VASP 6.6.1, with the potentials In_d, Ga_d_GW, Zn, O and H, at 450 eV, in a periodic amorphous cell of about 72 metal atoms, made self-consistent at the one k-point (¼, ¼, ¼). Each run begins with a rough one in PBEsol, which in a charged cell gives a BRMIX warning, as it starts from neutral atoms. Every run is a single point at a structure that r²SCAN relaxed in our DFT code, in a cell that a learned potential had quenched. A defect's structure is a minimum from a search about one site. It needn't be the lowest there, nor its charge the stable one. The cell has one defect for about 100 O, and a uniform background cancels any charge. Its O are matched to the perfect film's by the least movement, which also names any vacant site, and a distance from the defect is from the nearest of that site and its H. r²SCAN and LAK are meta-GGAs, and HSE06 is a screened hybrid. A quadrupole coupling, as NMR sees it, is C_Q = eQV_zz/h, where V_zz is the largest principal value in size of the electric field gradient at the nucleus, with the atoms at rest and no spin. η is that tensor's asymmetry, from 0 to 1, and near 1 the sign of C_Q means little. Q is 2.85783 for ²H, −25.58 for ¹⁷O, 772 for ¹¹⁵In, 107 for ⁷¹Ga and 122 for ⁶⁷Zn, in mb (Pyykkö, Mol. Phys. 116, 1328, 2018), the last good to 8%. The cores are frozen, so their polarisation is left out. The atoms described are any H, any hydroxyl's O, the nearest metal to any H on metal and, where electrons are trapped, the nearby metal or pair of metals whose spheres gain most s electrons in r²SCAN. Beside an H, those must also match the metals that hold the electrons in our DFT code. If that leaves no O or no metal, the most changed one is added, which is that within 4 Å whose 1s level the defect moves most, up or down. In, Ga and Zn count as bonded to O within 2.65, 2.35 and 2.5 Å, and to H within 2.45, 2.2 and 2.25, and H to O within 1.3.", "film's_making": "The film is modelled by 7 cubic, periodic and stoichiometric cells of 156 atoms, with no surface and no hydrogen of their own. A learned potential cooled each from a melt, at 10 K/ps from 1,900 to 700 K, at no pressure. 1 more of this film's cells was dropped for beginning to crystallise. r²SCAN relaxed the cells to zero pressure, though a cube keeps a shear stress of about 1 GPa, and aged them: it put a vacancy (neutral, and +2) or a proton at each O, or a hydride beside each metal atom, relaxed, undid that and relaxed again, and kept any form that was over 0.04 eV lower with no O–O or metal–metal bond. A wider search can still find lower ones. A sputtered or ALD film isn't made so, and its structure may differ.", "known_errors": "Against PySCF's r²SCAN with all electrons in 11 small molecules, the gradients at In, Ga and Zn were on average 10 to 12% too small with the usual potentials, and 2 to 4% with semicore ones, which free the next s and p shells. With either they were about 4% too small at O, and 3% too large at H. In four cells of amorphous InGaZnO₄, semicore potentials raised In's by 10%, Ga's by 9% and Zn's by 4%. No value here is corrected for that. In five defects' cells with the usual potentials, a cutoff of 600 eV or four k-points moved an element's in r²SCAN by under 1% on average. No larger cell was tried, and no second code has repeated a film.", "lab_check": "Against seven measured couplings of Zn, Ga and O in crystalline oxides and hydroxides, r²SCAN's median miss was 20%, which misses our bar of 15%, LAK's 20% and HSE06's 18%. r²SCAN's were 20 to 26% too small at three Ga, 43% at the one Zn, and up to 17% too large at three O. With semicore potentials, which we tried afterwards, its median miss was 18%. We found none at In or H, or in a film.", "series": "Quadrupole couplings: oxygen vacancies in amorphous In–Zn oxide (In:Zn = 1:2)", "cell": {"name": "cell 1, site 98", "atoms_with_no_defect": "In24 Zn48 O84", "side_Å": 12.46, "film's_density_g/cm³": 6.17}, "charge": "0", "metals_about_the_vacant_site_in_the_perfect_film": "In4", "atoms_within_4_Å_of_the_defect_or_described_below,_by_their_numbers_in_this_cell,_xyz_in_Å": "the vacant site: 0.00 0.00 0.00; In 0: -1.66 0.13 0.31; In 9: 0.51 -1.69 0.46; O 90: 1.98 -0.94 -1.07; In 13: 0.65 -0.09 -2.38; O 150: -1.44 2.15 -0.48; O 145: 1.95 -0.79 1.70; Zn 36: 0.69 2.72 -0.57; In 6: 1.75 1.35 1.93; O 116: 2.39 1.84 -0.07; O 107: -1.61 -2.56 0.65; O 117: -1.91 -0.28 2.48; O 148: -1.32 -0.31 -2.91; O 93: 0.45 2.00 -2.49; O 74: 0.39 2.91 1.67; Zn 51: 3.49 0.27 -0.55; O 140: -3.66 -0.37 0.29; In 15: -1.72 2.22 -2.56; O 82: 0.58 -2.75 -2.60; O 118: 0.84 -3.73 1.07", "about_this_form": ["In r²SCAN this form's highest filled level lies 0.3 to 0.7 eV under the conduction edge. ", "The film doesn't go back once this defect is undone, so its changes include a lasting rearrangement."], "nuclei": [{"nucleus": "¹⁷O of atom 90", "is": "the most changed O within 4 Å", "neighbours_(and_how_many_O_each_metal_has)": "Zn at 2.01 Å (4 O), Zn at 2.03 Å (5 O), In at 2.05 Å (4 O), In at 2.25 Å (4 O)", "from_the_defect_Å": 2.44, "in_the_perfect_film": "Zn at 1.95 Å (4 O), Zn at 2.00 Å (4 O), In at 2.06 Å (6 O), In at 2.31 Å (5 O)", "moved_from_there_Å": 0.85, "in_the_perfect_film_in_r²SCAN": {"C_Q_MHz": 2.37, "η": 0.96}, "C_Q_MHz": {"r²SCAN": 3.54, "LAK": 3.41, "HSE06": 3.68}, "η": {"r²SCAN": 0.27, "LAK": 0.28, "HSE06": 0.33}}, {"nucleus": "¹¹⁵In of atom 0", "is": "a metal with a share of the trapped electrons", "neighbours": "O at 2.07, 2.18 and 2.22 Å; nearest metal In at 2.84 Å", "from_the_defect_Å": 1.69, "in_the_perfect_film": "O at 2.04, 2.11, 2.12, 2.20 and 2.26 Å; nearest metal Zn at 2.84 Å", "moved_from_there_Å": 0.62, "s_electrons_gained_in_r²SCAN": 0.14, "in_the_perfect_film_in_r²SCAN": {"C_Q_MHz": -237, "η": 0.7}, "C_Q_MHz": {"r²SCAN": -342, "LAK": -353, "HSE06": -364}, "η": {"r²SCAN": 0.88, "LAK": 0.83, "HSE06": 0.86}}, {"nucleus": "¹¹⁵In of atom 9", "is": "a metal with a share of the trapped electrons", "neighbours": "O at 2.10, 2.15, 2.25 and 2.30 Å; nearest metal In at 2.84 Å", "from_the_defect_Å": 1.83, "in_the_perfect_film": "O at 2.11, 2.12, 2.13, 2.17 and 2.25 Å; nearest metal Zn at 3.00 Å", "moved_from_there_Å": 0.4, "s_electrons_gained_in_r²SCAN": 0.08, "in_the_perfect_film_in_r²SCAN": {"C_Q_MHz": 257, "η": 0.66}, "C_Q_MHz": {"r²SCAN": 290, "LAK": 295, "HSE06": 310}, "η": {"r²SCAN": 0.18, "LAK": 0.26, "HSE06": 0.2}}], "other_atoms_within_4_Å": {"columns": "the atom (and its neighbours), its distance from the defect in Å, C_Q in MHz in the perfect film in r²SCAN, the same here in r²SCAN, LAK and HSE06, and η here in r²SCAN", "rows": ["In 13 (4 O, was 6 O) 2.47 -302 -266 -265 -283 0.13", "O 150 (In2Zn2) 2.63 1.26 1.47 1.28 1.59 0.71", "O 145 (In3Zn) 2.71 2.17 2.74 2.61 2.78 0.51", "Zn 36 (5 O) 2.86 12.6 13.5 13.9 13.7 0.49", "In 6 (5 O, was 6 O) 2.93 269 207 204 220 0.41", "O 116 (InZn3) 3.01 2.79 -2.80 -2.68 -2.86 0.64", "O 107 (In3Zn) 3.10 -2.61 -2.07 -1.91 -2.21 0.28", "O 117 (In3Zn) 3.14 2.49 2.41 2.32 2.61 0.67", "O 148 (In2Zn2) 3.21 2.93 2.37 2.20 2.53 0.55", "O 93 (In2Zn2) 3.23 1.93 2.11 2.04 2.14 0.50", "O 74 (InZn3) 3.37 4.52 3.84 3.51 4.09 0.45", "Zn 51 (4 O) 3.54 -18.1 -13.1 -13.3 -13.7 0.36", "O 140 (In2Zn2, was In2Zn) 3.69 4.59 4.25 3.89 4.49 0.57", "In 15 (6 O) 3.80 313 274 271 288 0.59", "O 82 (Zn4, was In2Zn3) 3.83 -2.65 2.23 2.12 2.29 0.75", "O 118 (InZn3) 3.97 -1.76 -2.72 -2.68 -2.86 0.41"]}, "run_times": ["r²SCAN ground state, with core levels and field gradients, in VASP, 2 runs (155 to 156 atoms): 532 to 585 s each on 16 vCPUs (AMD EPYC, Intel Xeon).", "LAK ground state, with core levels and field gradients, in VASP (155 atoms): 792 s on 16 vCPUs (AMD EPYC).", "HSE06 ground state, with core levels and field gradients, in VASP (155 atoms): 2,220 s on 16 vCPUs (Intel Xeon)."]}